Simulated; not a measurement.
{"material": "amorphous Si₅₆Zr₂₃B₂₁ oxynitride with 40% N", "nominal_atomic_percent": {"B": 8.14, "N": 24.49, "O": 36.74, "Si": 21.71, "Zr": 8.92}, "how_its_cells_were_made": "The learned potential PET-MAD-S 1.6 cooled 6 melts of about 98 atoms (starting temperature 4100 to 4400 K) at 110 to 120 K/ps, with its pressure corrected to DFT's, to 45% of their starting temperature, and then to 300 K in a few ps. VASP, in r²SCAN+rVV10 without spin, then relaxed each glass's atoms and volume at 0 K. Springs kept the hot anions from pairing. So fast a quench leaves more disorder than a real glass has, and the composition may really crystallise or unmix.", "caution": "Some of these results are doubtful; see the notes after them.", "cell": "Number 5 of 6. One cell's values scatter about the glass's.", "atoms_in_the_cell": {"B": 8, "N": 24, "O": 36, "Si": 21, "Zr": 9}, "structure": {"method": "A learned potential's quench, last relaxed in r²SCAN+rVV10 by our DFT code.", "cubic_cell_side_angstrom": 10.582, "positions_angstrom": {"B": [[0.93, 6.64, 5.88], [2.31, 0.61, 8.5], [5.47, 4.65, 7.75], [0.78, 5.16, 3.02], [0.78, 10.08, 6.2], [1.06, 9.23, 8.58], [1.49, 2.71, 1.37], [9.77, 5.92, 1.31]], "N": [[8.41, 6.56, 8.86], [0.5, 2.02, 2.21], [0.22, 9.67, 7.46], [5.45, 9.38, 1.87], [3.48, 1.27, 7.79], [6.0, 5.09, 9.01], [0.68, 4.1, 3.98], [9.64, 7.08, 0.71], [3.09, 8.03, 1.81], [2.35, 9.81, 8.8], [1.68, 5.36, 6.07], [4.24, 5.39, 1.8], [9.3, 0.09, 2.66], [1.23, 3.11, 0.03], [5.62, 10.18, 9.91], [8.19, 3.8, 6.78], [8.48, 0.82, 7.86], [10.19, 4.9, 2.11], [3.1, 7.16, 8.4], [0.57, 8.1, 9.42], [9.75, 1.22, 10.54], [10.09, 6.69, 6.03], [7.36, 2.56, 9.34], [4.71, 2.72, 10.17]], "O": [[4.26, 8.53, 6.29], [2.05, 10.52, 6.03], [3.41, 0.33, 1.64], [3.43, 3.98, 4.57], [5.9, 2.99, 5.07], [7.62, 6.51, 5.73], [1.77, 2.56, 5.99], [5.9, 7.74, 8.2], [5.26, 5.42, 6.62], [1.74, 6.1, 2.82], [9.87, 3.13, 8.54], [5.06, 2.86, 2.68], [8.34, 8.91, 6.58], [1.21, 1.38, 8.65], [7.72, 9.36, 0.89], [7.15, 1.39, 1.41], [3.75, 9.57, 3.91], [5.19, 3.31, 7.58], [6.52, 5.06, 3.4], [6.14, 8.45, 4.42], [8.83, 8.43, 4.15], [3.86, 1.44, 4.89], [6.55, 4.16, 0.93], [8.81, 9.2, 9.17], [10.49, 10.23, 5.13], [3.02, 4.0, 8.72], [1.76, 7.7, 5.8], [2.64, 3.22, 1.87], [3.98, 6.94, 4.2], [0.51, 8.56, 3.07], [0.88, 10.05, 0.99], [0.6, 5.61, 8.58], [6.32, 7.36, 0.04], [7.04, 0.56, 3.83], [8.69, 2.76, 3.28], [1.95, 6.2, 0.11]], "Si": [[10.43, 0.64, 1.39], [0.21, 2.25, 9.6], [2.83, 1.33, 6.14], [4.54, 2.79, 4.28], [5.6, 4.48, 2.22], [9.43, 7.69, 9.67], [3.38, 6.55, 2.65], [8.03, 1.34, 2.82], [6.2, 8.96, 0.39], [4.57, 8.44, 4.71], [10.06, 9.53, 3.76], [1.89, 3.97, 5.19], [1.63, 6.7, 9.15], [9.11, 9.87, 7.63], [6.68, 6.69, 9.14], [4.02, 2.74, 8.54], [3.81, 9.47, 2.29], [8.36, 2.54, 7.94], [8.74, 7.63, 5.66], [10.2, 3.28, 2.92], [6.26, 3.64, 9.99]], "Zr": [[7.87, 0.56, 9.94], [7.2, 9.34, 3.02], [9.51, 5.29, 7.53], [6.86, 4.67, 5.37], [1.13, 8.11, 1.22], [5.05, 1.15, 0.97], [3.35, 6.5, 6.5], [4.31, 8.99, 8.32], [2.93, 4.36, 0.17]]}}, "density": {"method": "The volume that VASP's r²SCAN+rVV10 gave after the learned potential's quench.", "known_error": "It was 4% from the measured density (root mean square) in 45 oxide glasses and dense films.", "g_per_cm3": 3.38}, "thermal_conductivity": {"method": "Calculated by the harmonic theory of Allen and Feldman, in r²SCAN+rVV10 without spin, by our plane-wave PAW DFT code. That relaxed the cell's atoms again at its volume, to 0.003 eV/Å, and found its force constants by perturbation theory, at 500 eV and Γ. They were interpolated to 4×4×4 wavevectors, with the long-ranged forces of the Born charges. A mode's diffusivity sums its couplings to the others by the heat flux, and we gave that sum's delta function a Gaussian's standard deviation of 1.6 meV, which is four spacings of the lower half of the modes. The modes have Bose–Einstein statistics, and the structure is frozen at every temperature. Anharmonicity, the long free paths of sound waves, any electrons' heat and a film's interfaces are left out.", "known_error": "It usually reads low, and it failed its check on films. For about 55 bulk oxide glasses at room temperature, it gave a median 0.8 of the measured value, and 0.65 to 1.1 for eight in ten. About a quarter of those were measured as diffusivities, which we multiplied by our own heat capacities. For 19 oxide and nitride films the median was 0.8 too, but that range was 0.5 to 1.6, and it predicted the changes between one laboratory's films no better than assuming none. In–Zn and In–Ga–Zn oxides read 0.45 to 0.75, and no oxide of Hf or Zr could be checked. Other temperatures are nearly unchecked, and the cold values can be much lower still, as Si₃N₄'s was at 100 K.", "at_300_k_w_per_m_k": 0.776, "along_x_y_and_z_at_300_k_w_per_m_k": [0.744, 0.833, 0.75], "by_temperature_w_per_m_k": {"100 K": 0.365, "150 K": 0.517, "200 K": 0.629, "250 K": 0.712, "300 K": 0.776, "400 K": 0.863, "500 K": 0.918, "600 K": 0.953}}, "dielectric_response": {"method": "Perturbation theory in r²SCAN+rVV10 by our DFT code, on a shifted 2×2×2 mesh, with the ions' part from the harmonic modes at Γ. One soft mode can dominate that part in a cell.", "known_error": "These weren't themselves checked against measurements. In 356 oxide cells both constants were a median 2% above those of a method in VASP, whose static constant erred by about 25% against measured oxides. That one was 1.6 to 1.8 times too high for five of nine films with much La or Zr, and only 0.4 to 0.6 of the four highest measured constants, those of Nb₂O₅, SrTa₂O₆, LaLuO₃ and a bismuth borate.", "electronic_dielectric_constant": 3.63, "static_dielectric_constant": 11.3, "mean_born_charges_e": {"B": 2.0, "N": -2.36, "O": -1.99, "Si": 3.42, "Zr": 4.52}}, "notes_on_the_results": {"caution": ["In this cell, as last relaxed in r²SCAN+rVV10 by our DFT code, boron has only two neighbours within 2 Å at 1 of 8 sites. The learned potential's fast quench often leaves such atoms, which a real glass needn't have. In r²SCAN+rVV10, cells with them typically have a harmonic mode at 1,800 to 2,100 cm⁻¹, which cells without them lack."]}, "run_times": ["r²SCAN+rVV10 relaxation, perturbation theory with a field and Allen–Feldman sums in our DFT code (98 atoms): 405 s on 16 vCPUs (AMD EPYC)."]}